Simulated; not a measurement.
{"material": "amorphous In₉₄Zn₆ oxide", "family": "amorphous oxide semiconductors", "design": {"base": "In", "second": "Zn", "second_percent": 6, "third": null, "third_percent": 0, "fourth": null, "fourth_percent": 0}, "nominal_atomic_percent": {"In": 38.06, "O": 59.51, "Zn": 2.43}, "method": "One cell of this glass, which learned potentials quenched from the melt and DFT then relaxed. One cell's values scatter about the glass's. Springs kept the hot anions from pairing. So fast a quench leaves more disorder than a real glass has, and the composition may really crystallise or unmix. VASP then calculated the cells in r²SCAN+rVV10 at one k-point, without spin. A cell counts as relaxed if no force is over 0.15 eV/Å. A learned potential proposes how the ions follow a strain or a field, and directions in which it slides are pinned. That can leave one cell's modulus a fifth too high. The moduli are Voigt's averages, an upper bound. Neighbours are counted within 1.32 times the cation's usual distance to its three nearest anions, and their means are over the cations. The mean bond length averages each kind of bond's median. The formation energy is from the elements' crystals and molecules, whose runs had their own cutoff and k-meshes, with no correction. The electrons' responses are plain r²SCAN's. ε∞ is from our DFT code, by perturbation theory on a 3×3×3 mesh, with the cells as VASP had relaxed them. The ions' part of κ is VASP's, with Born charges from a finite field at one k-point. The spectrum is VASP's, of independent electrons on a 3×3×3 mesh, with the empty bands raised by HSE06's shift. Tauc's line is fitted where α is 30,000 to 200,000 per cm, and no gap is given where it ends well below the cells' lowest transitions. The index is at 633 nm, from our DFT code's ε∞, with that spectrum's dispersion.", "check_against_measurements": {"summary": "Against measurements on dense films and bulk glasses of oxides and oxynitrides, this method's mean error, and its root-mean-square error in a change, were: density 1% low and 5% (45 cases); Young's modulus 18% low and 21% (29 cases); index 1% high and 3% (34 cases); dielectric constant κ 3% low and 37% (76 cases); Tauc gap 13% low and 23% (31 cases, and 1 with no value). Over amorphous materials of all sorts, they were 1% high and 2% for 50 bond lengths, and 1% high and 13% for 53 coordination numbers. No formation energy or thermal conductivity was compared. Those cases had ε∞ from VASP's finite field at one k-point, so the index and κ with our DFT code's ε∞ haven't been compared with measurements.", "properties": {"density": {"bar": "met", "least_change_taken_as_resolved": "12%"}, "Young's modulus": {"bar": "missed, with an error in a change of 21% (23% among films), against a bar of 11% and 64% for predicting no change", "least_change_taken_as_resolved": "26%"}, "refractive index": {"bar": "missed, with an error in a change of 4.1% among films, against a bar of 3.5% and 19% for predicting no change", "least_change_taken_as_resolved": "7%"}, "dielectric constant κ": {"bar": "missed, with an error in a change of 37% (45% among films), against a bar of 15% and 90% for predicting no change", "least_change_taken_as_resolved": "57%"}, "mean bond length": {"bar": "missed, with an error in a change of 2.7% among films, against a bar of 2% and 22% for predicting no change", "least_change_taken_as_resolved": "4%"}, "mean coordination number": {"bar": "missed, with an error in a change of 13% (15% among films), against a bar of 10% and 69% for predicting no change", "least_change_taken_as_resolved": "17%"}}}, "atoms_in_the_cell": {"In": 38, "O": 59, "Zn": 2}, "density_g_per_cm3": 6.708, "youngs_modulus_gpa": 107.207, "mean_coordination": 5.375, "mean_bond_length_angstrom": 2.138, "formation_energy_ev_per_atom": -1.753, "static_dielectric_constant": 16.13, "refractive_index": 2.226, "bulk_modulus_gpa": 109.055, "shear_modulus_gpa": 40.118, "electronic_dielectric_constant": 4.542, "hse06_gap_between_levels_at_gamma_ev": 1.952, "failures": [], "structure_from_the_learned_potential": {"cubic_cell_side_angstrom": 11.062, "positions_angstrom": {"In": [[10.184, 6.453, 3.501], [4.296, 2.072, 5.305], [4.584, 10.091, 0.551], [9.324, 3.038, 9.96], [5.329, 8.973, 8.691], [9.861, 2.368, 4.767], [4.401, 6.714, 4.208], [4.622, 3.768, 2.356], [9.94, 5.173, 6.82], [1.038, 2.655, 8.031], [2.13, 8.605, 2.846], [7.539, 10.183, 0.583], [6.501, 2.074, 11.01], [6.419, 5.443, 9.041], [6.944, 2.92, 7.189], [6.726, 1.085, 3.211], [3.327, 3.932, 10.137], [5.345, 6.92, 0.68], [3.948, 1.036, 8.647], [1.65, 4.685, 4.528], [7.073, 5.309, 5.004], [7.347, 11.028, 6.26], [1.131, 0.293, 5.911], [0.481, 3.407, 1.638], [4.357, 9.832, 5.708], [1.315, 0.579, 10.523], [9.754, 8.826, 6.119], [7.252, 8.663, 3.458], [3.846, 4.602, 7.098], [8.639, 7.889, 8.902], [10.737, 8.413, 0.36], [10.094, 10.389, 3.387], [0.696, 5.794, 9.485], [2.431, 0.864, 2.92], [1.931, 7.633, 6.36], [9.171, 0.082, 9.079], [2.314, 8.682, 9.475], [2.316, 5.933, 1.382]], "O": [[0.219, 5.999, 5.477], [4.736, 2.316, 10.167], [6.548, 3.105, 1.781], [8.622, 9.66, 7.684], [1.228, 6.666, 3.08], [9.613, 7.203, 1.641], [8.208, 10.383, 2.543], [1.125, 7.421, 8.24], [0.562, 9.794, 10.034], [2.693, 3.33, 5.726], [9.104, 7.02, 7.021], [2.091, 0.73, 7.644], [8.047, 1.275, 7.71], [10.692, 1.502, 9.404], [3.119, 0.31, 5.001], [4.215, 5.03, 0.71], [2.263, 2.224, 9.687], [9.595, 3.976, 0.772], [8.34, 1.188, 10.761], [0.523, 0.777, 3.932], [6.314, 7.302, 4.731], [4.762, 2.544, 7.344], [5.413, 10.68, 7.32], [6.112, 10.328, 10.078], [2.45, 4.129, 2.635], [4.394, 5.325, 8.995], [1.523, 7.318, 11.037], [10.908, 3.923, 3.578], [8.649, 2.009, 3.198], [6.283, 8.614, 1.551], [9.001, 9.392, 10.426], [9.273, 10.895, 5.287], [7.401, 3.575, 9.271], [9.9, 6.701, 10.041], [8.356, 5.38, 3.389], [5.989, 0.45, 1.361], [3.196, 8.452, 4.677], [4.268, 8.202, 10.45], [1.377, 4.55, 0.056], [4.289, 1.887, 3.182], [7.004, 5.935, 11.019], [3.077, 5.996, 5.685], [10.456, 4.228, 8.583], [6.21, 10.204, 4.585], [5.212, 4.757, 4.078], [2.03, 4.516, 8.287], [9.266, 8.298, 4.171], [6.141, 4.883, 6.868], [0.003, 2.092, 6.353], [3.162, 10.202, 2.036], [6.433, 1.8, 5.245], [8.575, 3.877, 5.918], [0.368, 9.469, 2.114], [6.676, 7.452, 8.562], [3.816, 7.218, 2.245], [3.538, 8.703, 7.508], [3.222, 10.638, 10.039], [1.259, 1.539, 1.309], [0.683, 9.27, 5.787]], "Zn": [[8.831, 5.914, 0.508], [8.313, 3.742, 2.349]]}}, "structure_relaxed_by_dft": {"cubic_cell_side_angstrom": 11.042, "positions_angstrom": {"In": [[10.165, 6.434, 3.493], [4.294, 2.066, 5.302], [4.579, 10.074, 0.55], [9.307, 3.019, 9.944], [5.32, 8.975, 8.671], [9.826, 2.367, 4.765], [4.393, 6.709, 4.203], [4.624, 3.756, 2.353], [9.934, 5.151, 6.808], [1.026, 2.651, 8.021], [2.124, 8.593, 2.831], [7.533, 10.177, 0.577], [6.497, 2.073, 10.983], [6.406, 5.432, 9.014], [6.935, 2.911, 7.183], [6.707, 1.083, 3.206], [3.322, 3.918, 10.126], [5.33, 6.906, 0.669], [3.945, 1.031, 8.627], [1.646, 4.673, 4.525], [7.065, 5.307, 5.012], [7.34, 11.006, 6.256], [1.125, 0.303, 5.895], [0.469, 3.4, 1.642], [4.346, 9.815, 5.695], [1.315, 0.575, 10.505], [9.735, 8.797, 6.103], [7.242, 8.65, 3.445], [3.832, 4.598, 7.092], [8.617, 7.865, 8.881], [10.715, 8.396, 0.356], [10.074, 10.388, 3.378], [0.693, 5.78, 9.465], [2.436, 0.879, 2.913], [1.915, 7.616, 6.338], [9.166, 0.069, 9.064], [2.309, 8.664, 9.446], [2.313, 5.917, 1.379]], "O": [[0.227, 6.005, 5.477], [4.717, 2.299, 10.168], [6.543, 3.107, 1.772], [8.602, 9.636, 7.662], [1.232, 6.645, 3.082], [9.613, 7.17, 1.63], [8.195, 10.367, 2.536], [1.104, 7.41, 8.214], [0.557, 9.773, 10.012], [2.678, 3.31, 5.717], [9.07, 6.99, 7.0], [2.087, 0.722, 7.633], [8.045, 1.271, 7.714], [10.677, 1.487, 9.387], [3.111, 0.311, 4.985], [4.213, 5.017, 0.712], [2.251, 2.224, 9.675], [9.573, 3.963, 0.772], [8.341, 1.173, 10.751], [0.523, 0.79, 3.913], [6.307, 7.293, 4.726], [4.756, 2.548, 7.339], [5.401, 10.681, 7.303], [6.11, 10.33, 10.044], [2.448, 4.101, 2.634], [4.381, 5.321, 8.993], [1.53, 7.307, 11.012], [10.874, 3.931, 3.578], [8.634, 1.995, 3.185], [6.277, 8.596, 1.537], [8.983, 9.365, 10.4], [9.262, 10.885, 5.285], [7.386, 3.563, 9.261], [9.884, 6.687, 10.01], [8.336, 5.374, 3.394], [5.973, 0.452, 1.355], [3.179, 8.441, 4.662], [4.262, 8.191, 10.426], [1.36, 4.54, 0.06], [4.304, 1.878, 3.179], [6.991, 5.926, 10.984], [3.073, 5.98, 5.674], [10.425, 4.213, 8.58], [6.198, 10.185, 4.579], [5.209, 4.75, 4.076], [2.015, 4.519, 8.261], [9.25, 8.282, 4.156], [6.126, 4.882, 6.867], [11.041, 2.098, 6.339], [3.15, 10.196, 2.024], [6.437, 1.803, 5.245], [8.553, 3.865, 5.915], [0.362, 9.448, 2.11], [6.652, 7.442, 8.544], [3.815, 7.208, 2.238], [3.531, 8.681, 7.489], [3.218, 10.614, 10.019], [1.245, 1.534, 1.309], [0.678, 9.261, 5.779]], "Zn": [[8.819, 5.885, 0.493], [8.299, 3.739, 2.351]]}}, "run_times": ["melt and quench on the learned potential PET-MAD-S 1.6, 6 runs (99 to 101 atoms): 9,926 to 15,269 s each on 4 vCPUs (AMD EPYC, Intel Xeon).", "r²SCAN response to a field in our DFT code, 4 runs (99 to 101 atoms): 29 to 34 s each on one H100."]}